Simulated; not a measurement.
{"material": "amorphous SiO₂/largely crystalline HfO₂ with an oxide layer of 75% Sn and 25% Nd", "family": "dipole layers between amorphous silica and largely crystalline hafnia", "design": {"dopant": "Sn", "codopant": "Nd", "share": 25}, "added_cations_1e14_per_cm2": {"Nd": 1.81, "Sn": 5.44}, "method": "Learned potentials made this structure. NEP89 quenched the two films, and PET-MAD relaxed them, and then, with every mass set to 25 u, melted the middle of the stack at 5000 K, held it at 3200 K for 4.5 ps, cooled it to 1400 K in 9 ps and then to 100 K, and relaxed it. r²SCAN in our DFT code at 500 eV (PAW, Γ point, dipole correction) then relaxed it for up to 12 steps, towards 0.12 eV/Å. Atoms tagged 0 stayed where the potentials put them, and those tagged 2 moved as one body. The undoped stacks' and crystalline oxides' values were calculated beforehand in our DFT code, with the same PAW files. A threshold shift is the vacuum step of a blank, which is the same stack with a layer of HfO₂, less this stack's. The learned potential is poor for open 4f shells, so it melted La in place of Nd, and only the DFT relaxation tells the two apart. There Nd is trivalent, with its 4f electrons held in the core, so their levels are left out of the gap.", "check_against_measurements": "This method missed its check: for six elements, differences between mean shifts were 0.32 V off, where 0.25 was allowed and predicting no change gives 0.44. That supports a large change's direction, and not its size. The other quantities are unchecked. No measured shift was compared for Nd. No measured shift was compared for Sn.", "limits": "There is no silicon channel, gate metal or fixed charge, and the layer was put at the interface by hand. The potentials have no explicit long-range electrostatics. PET-MAD's energies favour large dipoles more than r²SCAN's do, so it probably exaggerates differences between layers. The slab's free faces can set its gap. The melt's height is fixed by an assumed volume for each oxide, which the added thickness mostly repeats.", "note": "This is one small glass. Its step scatters from glass to glass by 0.6 to 1.2 V, depending on the layer, so only the mean of many is a prediction. A state's shares are as our DFT code divides it among the atoms, and another division would give other shares.", "caution": "Some of these results are doubtful; see the notes after them.", "zero_of_the_shifts": "The blank only adds HfO₂ to HfO₂, which should shift nothing, yet its vacuum step lies 0.26 ± 0.05 V from that of the stack with no layer, for an unknown cause. So the zero of these shifts is unsure by about that much, and those from the blank were mostly more negative than the measured ones. This layer's mean shift is negative from the blank and positive from the stack with no layer, so the calculation doesn't show which way it moves a threshold.", "threshold_shift_of_all_cells_V": {"mean": -0.174, "standard_error": 0.07, "cells": 122, "mean_from_the_stack_with_no_layer": 0.072}, "r2SCAN": {"vacuum_step_hafnia_less_silica_eV": -1.545, "slab_gap_eV": 2.994, "highest_filled_state_shares": {"O": 0.95, "Si": 0.0, "Hf": 0.03, "Nd": 0.0, "Sn": 0.02}, "lowest_empty_state_shares": {"O": 0.61, "Si": 0.03, "Hf": 0.05, "Nd": 0.02, "Sn": 0.3}, "threshold_shift_V": -0.115, "largest_force_left_eV_per_angstrom": 0.622, "dopants": {"Nd": {"effective_coordination_number": 5.41, "oxygen_bond_angstrom": 2.405, "share_of_its_oxygens_on_Si": 0.18, "share_of_its_oxygens_on_Hf": 0.82}, "Sn": {"effective_coordination_number": 4.89, "oxygen_bond_angstrom": 2.02, "share_of_its_oxygens_on_Si": 0.31, "share_of_its_oxygens_on_Hf": 0.65}}, "Si_O_Si_bridges": 41, "oxygens_on_one_Si": 14, "O_O_bonds": 0}, "structure_from_the_learned_potentials": {"cell_angstrom": [10.5, 10.5, 29.0], "elements": "O O O O O O Si O O O O Si O Si O O O O O O Si Si O O O Si O O Si Si O O Si O O O Si Si O O O Si O Si O Si O O O O O Si Si Si O O Si Si O Si O Si O Si O O O Si O O O Si O Hf Hf O O Hf O Hf Hf O O Hf O O Hf O O O O O Hf Hf Hf O O O O O O Hf O Hf O O O Hf O Hf O Hf Hf Hf O O Hf O O O O O O Hf O O O O O O O O Hf O O O Hf Hf O O Hf Hf O O O O O Nd O O O O Sn O Nd Sn Sn O Sn O O Sn O O Sn O O", "tags": "01110010100100101010101110010100001011001011010001100111001001001101110112221122112222222111111122212222122211122111112121111222112112212122211111111111111111111111111", "positions_angstrom": [[5.513, 0.102, 5.345], [9.389, 0.707, 9.559], [9.493, 5.361, 11.863], [5.885, 7.135, 10.388], [1.048, 9.253, 6.108], [4.401, 6.578, 8.233], [4.348, 3.687, 9.515], [0.268, 1.223, 5.304], [5.88, 1.23, 12.84], [9.171, 1.807, 7.29], [7.974, 6.078, 5.176], [6.106, 2.413, 11.69], [6.774, 4.021, 6.154], [9.333, 6.546, 7.917], [8.965, 6.53, 18.206], [2.059, 8.61, 8.422], [2.021, 6.926, 10.436], [5.366, 3.629, 8.235], [9.153, 6.525, 9.521], [2.837, 3.448, 8.795], [4.999, 7.75, 9.181], [8.251, 4.642, 5.954], [4.151, 4.949, 10.493], [10.193, 7.947, 11.365], [7.59, 2.156, 11.032], [6.03, 10.327, 8.359], [4.247, 4.987, 6.191], [6.645, 0.151, 9.795], [10.263, 1.562, 8.442], [2.342, 8.393, 9.966], [8.074, 7.434, 7.362], [4.642, 2.486, 5.936], [9.298, 1.867, 5.67], [9.106, 3.44, 5.232], [8.443, 4.278, 17.032], [2.879, 0.58, 5.844], [3.937, 9.097, 13.147], [5.239, 4.711, 13.453], [4.71, 0.629, 7.818], [7.489, 8.835, 5.249], [6.182, 3.766, 12.546], [4.408, 0.924, 6.228], [5.569, 4.345, 15.025], [2.007, 0.385, 11.573], [7.22, 0.104, 7.305], [10.152, 5.226, 13.356], [5.75, 8.758, 8.122], [9.016, 5.047, 7.343], [2.831, 7.26, 6.288], [2.212, 1.663, 10.637], [1.559, 9.594, 10.7], [1.318, 0.357, 6.224], [1.547, 7.996, 7.014], [1.711, 3.056, 9.937], [6.192, 7.095, 19.242], [1.537, 4.142, 11.092], [7.268, 7.373, 5.929], [4.265, 6.544, 6.611], [5.654, 8.783, 12.633], [5.257, 3.793, 6.623], [1.049, 0.831, 7.761], [6.234, 7.297, 11.951], [5.643, 7.14, 5.969], [7.098, 10.354, 5.693], [4.979, 2.508, 10.528], [3.956, 8.652, 10.044], [0.276, 7.023, 7.297], [8.036, 0.721, 10.43], [5.698, 6.226, 13.007], [0.29, 2.871, 9.189], [8.124, 0.929, 5.032], [9.159, 6.755, 11.12], [2.239, 10.206, 20.136], [0.539, 1.922, 23.538], [0.54, 7.177, 23.536], [5.792, 3.075, 23.959], [7.646, 9.531, 18.354], [4.242, 0.728, 19.662], [9.293, 8.327, 23.961], [9.29, 9.762, 22.432], [0.415, 0.74, 19.846], [0.702, 0.578, 12.53], [2.284, 8.324, 23.962], [7.539, 7.178, 23.541], [7.539, 0.673, 21.951], [4.039, 0.673, 21.949], [2.29, 4.511, 22.439], [5.79, 8.326, 23.968], [9.29, 5.884, 23.909], [5.953, 4.788, 20.363], [7.83, 7.362, 11.897], [4.24, 5.076, 18.122], [7.373, 0.511, 19.742], [1.872, 7.209, 14.831], [9.479, 8.502, 18.778], [9.217, 7.279, 20.405], [7.543, 3.399, 22.144], [4.04, 5.924, 21.954], [0.543, 5.916, 21.956], [10.391, 2.302, 16.525], [0.541, 3.39, 22.147], [4.039, 7.175, 23.54], [5.787, 0.635, 23.906], [2.288, 9.76, 22.431], [3.628, 7.768, 19.01], [0.539, 8.64, 22.138], [2.292, 5.882, 23.91], [5.791, 4.515, 22.435], [3.573, 6.644, 15.606], [2.323, 8.966, 18.26], [9.311, 9.948, 20.321], [5.789, 9.763, 22.437], [9.293, 4.513, 22.438], [0.369, 5.957, 19.84], [5.956, 1.438, 18.799], [2.34, 5.141, 20.184], [1.197, 3.162, 15.37], [5.735, 9.977, 20.401], [2.288, 3.072, 23.967], [8.274, 10.191, 11.687], [4.04, 3.398, 22.15], [0.866, 7.67, 18.985], [3.535, 2.524, 19.618], [4.469, 6.191, 19.826], [1.798, 8.646, 16.384], [9.288, 0.632, 23.905], [4.04, 8.646, 22.152], [0.539, 0.666, 21.953], [0.626, 4.738, 18.248], [0.337, 10.067, 18.187], [7.538, 5.925, 21.957], [1.118, 5.998, 13.234], [7.154, 8.688, 16.622], [9.29, 3.074, 23.964], [5.788, 5.884, 23.909], [6.545, 6.86, 16.337], [7.54, 1.929, 23.534], [2.531, 3.776, 18.543], [7.539, 8.646, 22.15], [2.288, 0.63, 23.903], [4.038, 1.925, 23.535], [2.657, 5.588, 11.751], [9.089, 8.33, 16.511], [6.538, 10.092, 15.376], [0.967, 2.436, 19.063], [8.983, 1.746, 19.264], [0.751, 5.814, 15.853], [4.106, 1.074, 15.766], [3.66, 4.578, 13.249], [0.018, 3.74, 13.865], [2.809, 3.351, 16.598], [9.22, 4.594, 20.181], [7.658, 5.957, 19.884], [4.029, 9.643, 14.64], [0.224, 10.334, 15.708], [10.101, 9.435, 12.568], [9.679, 3.275, 18.205], [3.382, 10.379, 12.289], [7.031, 10.247, 13.414], [1.958, 1.386, 14.991], [9.02, 5.95, 14.324], [4.989, 5.647, 16.374], [3.172, 7.691, 12.991], [3.587, 0.065, 17.817], [9.286, 5.955, 16.288], [8.866, 9.99, 14.102], [0.681, 8.709, 14.083]]}, "structure_after_r2SCAN": {"cell_angstrom": [10.5, 10.5, 29.0], "elements": "O O O O O O Si O O O O Si O Si O O O O O O Si Si O O O Si O O Si Si O O Si O O O Si Si O O O Si O Si O Si O O O O O Si Si Si O O Si Si O Si O Si O Si O O O Si O O O Si O Hf Hf O O Hf O Hf Hf O O Hf O O Hf O O O O O Hf Hf Hf O O O O O O Hf O Hf O O O Hf O Hf O Hf Hf Hf O O Hf O O O O O O Hf O O O O O O O O Hf O O O Hf Hf O O Hf Hf O O O O O Nd O O O O Sn O Nd Sn Sn O Sn O O Sn O O Sn O O", "tags": "01110010100100101010101110010100001011001011010001100111001001001101110112221122112222222111111122212222122211122111112121111222112112212122211111111111111111111111111", "positions_angstrom": [[5.513, 0.102, 5.345], [9.427, 0.701, 9.572], [9.836, 5.405, 11.838], [6.091, 7.11, 10.19], [1.048, 9.253, 6.108], [4.401, 6.578, 8.233], [4.357, 3.668, 9.495], [0.268, 1.223, 5.304], [6.05, 1.448, 12.849], [9.171, 1.807, 7.29], [7.974, 6.078, 5.176], [6.172, 2.535, 11.627], [6.774, 4.021, 6.154], [9.333, 6.546, 7.917], [9.494, 7.05, 17.85], [2.059, 8.61, 8.422], [2.06, 6.949, 10.447], [5.366, 3.629, 8.235], [9.233, 6.514, 9.519], [2.837, 3.448, 8.795], [5.045, 7.732, 9.146], [8.251, 4.642, 5.954], [4.268, 4.977, 10.432], [10.197, 8.051, 11.332], [7.603, 2.24, 10.891], [6.03, 10.327, 8.359], [4.247, 4.987, 6.191], [6.709, 0.111, 9.798], [10.263, 1.562, 8.442], [2.385, 8.42, 9.965], [8.074, 7.434, 7.362], [4.642, 2.486, 5.936], [9.298, 1.867, 5.67], [9.106, 3.44, 5.232], [9.3, 4.489, 17.055], [2.879, 0.58, 5.844], [4.322, 9.319, 12.891], [5.39, 4.868, 13.401], [4.71, 0.629, 7.818], [7.489, 8.835, 5.249], [6.25, 3.938, 12.403], [4.408, 0.924, 6.228], [6.034, 4.745, 14.881], [2.058, 0.421, 11.603], [7.22, 0.104, 7.305], [10.6, 5.375, 13.285], [5.75, 8.758, 8.122], [9.016, 5.047, 7.343], [2.831, 7.26, 6.288], [2.131, 1.704, 10.663], [1.643, 9.622, 10.736], [1.318, 0.357, 6.224], [1.547, 7.996, 7.014], [1.699, 3.08, 9.922], [7.149, 7.585, 19.33], [1.672, 4.216, 11.055], [7.268, 7.373, 5.929], [4.265, 6.544, 6.611], [5.879, 8.877, 12.206], [5.257, 3.793, 6.623], [1.049, 0.831, 7.761], [6.354, 7.324, 11.749], [5.643, 7.14, 5.969], [7.098, 10.354, 5.693], [4.968, 2.525, 10.539], [4.012, 8.596, 10.061], [0.276, 7.023, 7.297], [8.071, 0.761, 10.441], [5.564, 6.369, 12.765], [0.279, 2.898, 9.177], [8.124, 0.929, 5.032], [9.299, 6.74, 11.112], [3.249, 10.486, 19.906], [1.585, 2.285, 23.315], [1.586, 7.54, 23.313], [6.838, 3.438, 23.737], [8.601, 10.016, 18.022], [5.254, 1.084, 19.457], [10.339, 8.689, 23.738], [10.336, 10.124, 22.209], [1.433, 1.065, 19.628], [0.808, 0.557, 12.675], [3.33, 8.687, 23.739], [8.585, 7.541, 23.318], [8.585, 1.035, 21.729], [5.085, 1.035, 21.726], [3.336, 4.874, 22.216], [6.836, 8.689, 23.746], [10.336, 6.247, 23.687], [6.971, 5.135, 20.116], [7.929, 7.167, 11.903], [5.223, 5.448, 17.925], [8.368, 0.894, 19.491], [2.368, 7.53, 14.709], [10.404, 8.906, 18.456], [10.252, 7.611, 20.069], [8.589, 3.762, 21.922], [5.086, 6.286, 21.731], [1.589, 6.278, 21.734], [11.421, 2.654, 16.304], [1.587, 3.752, 21.924], [5.085, 7.537, 23.318], [6.833, 0.997, 23.683], [3.334, 10.122, 22.208], [4.559, 8.05, 18.638], [1.585, 9.002, 21.915], [3.338, 6.245, 23.688], [6.837, 4.878, 22.212], [4.094, 6.901, 15.438], [3.279, 9.321, 17.976], [10.332, 10.282, 20.076], [6.835, 10.126, 22.214], [10.339, 4.876, 22.215], [1.422, 6.352, 19.644], [6.93, 1.882, 18.662], [3.362, 5.496, 19.994], [2.207, 3.527, 15.045], [6.762, 10.343, 20.18], [3.334, 3.434, 23.744], [8.389, 10.407, 11.821], [5.086, 3.76, 21.927], [1.779, 7.996, 18.566], [4.508, 2.868, 19.426], [5.466, 6.583, 19.638], [2.756, 9.182, 16.017], [10.334, 0.995, 23.682], [5.086, 9.009, 21.929], [1.585, 1.028, 21.73], [1.62, 5.098, 18.077], [1.349, 10.476, 17.921], [8.584, 6.288, 21.734], [1.473, 6.286, 13.123], [8.163, 9.243, 16.197], [10.336, 3.437, 23.742], [6.834, 6.247, 23.686], [7.183, 7.508, 16.124], [8.586, 2.291, 23.311], [3.541, 4.125, 18.348], [8.585, 9.009, 21.927], [3.334, 0.992, 23.68], [5.084, 2.287, 23.312], [2.828, 5.624, 11.671], [10.129, 8.934, 16.348], [7.153, 10.896, 15.485], [1.995, 2.77, 18.859], [10.028, 2.099, 19.117], [1.408, 6.082, 15.74], [4.991, 1.5, 15.663], [3.783, 4.58, 13.391], [0.68, 3.96, 13.807], [3.749, 3.603, 16.405], [10.272, 5.004, 19.96], [8.639, 6.325, 19.667], [5.011, 9.961, 14.217], [1.208, 10.759, 15.498], [10.148, 9.397, 12.689], [10.744, 3.578, 18.024], [3.524, 10.54, 12.192], [7.002, 10.329, 13.45], [2.877, 1.724, 14.677], [9.498, 6.09, 14.282], [5.699, 6.22, 16.167], [3.435, 8.012, 12.962], [4.558, 0.43, 17.611], [9.978, 6.122, 16.169], [8.707, 9.44, 14.114], [0.94, 8.878, 14.082]]}, "notes_on_the_results": {"known_limit": "Where our DFT code holds a lanthanide's 4f shell in the core, it uses pslibrary's PAW files with an added f projector. That projector was set by agreement with VASP, so a repeat in VASP isn't wholly independent. "}, "run_times": ["melt and quench of 2 cells with the learned potential PET-MAD, 64 runs (167 atoms): 2,183 to 5,127 s each on 4 vCPUs (AMD EPYC, Intel Xeon).", "r²SCAN relaxation in our DFT code, 128 runs (167 atoms): 126 to 1,354 s each on 16 vCPUs (AMD EPYC, Intel Xeon).", "HSE06 single point in our DFT code, 3 runs (167 atoms): 932 to 1,155 s each on 16 vCPUs (Intel Xeon)."]}